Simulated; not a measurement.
{"formula": "Ni12GaAs3", "space_group": "P4/mmm", "property": "Bader charges", "method": {"name": "r²SCAN, with Bader's analysis of the density", "program": "our DFT code", "known_error": "In our tests on over 100 crystals, our DFT code's and VASP's mean charges of an element differed by 0.01 e in the median, and by about 0.3 e at most, in perchlorates, where our DFT code's match a calculation with all the electrons."}, "notes": ["Sites are numbered by element in the order of the structure's list, and are given only where an element's atoms differ by 0.05 e or more.", "A Bader charge is not an oxidation state: in a salt it's usually smaller, and in an alloy it also counts how the atoms share the space.", "Our own script averages the atoms' charges, and gives any maximum of the density on a bond between two like atoms of a non-metal or metalloid to those atoms.", "Electrons between the atoms, as in an electride, count as an atom's unless the density has a maximum there."], "structure": {"cell": {"a": 3.546, "c": 14.179}, "sites": [["Ni", "1a", 0, 0, 0], ["Ni", "1b", 0, 0, 0.5], ["Ni", "2g", 0, 0, 0.2522], ["Ni", "4i", 0, 0.5, 0.126], ["Ni", "4i", 0, 0.5, 0.3753], ["Ga", "1c", 0.5, 0.5, 0], ["As", "1d", 0.5, 0.5, 0.5], ["As", "2h", 0.5, 0.5, 0.2458]], "relaxed_in": "r²SCAN", "starting_structure": "a calculated one from the Alexandria database"}, "values": {"mean_charges_e": {"Ni": 0.0, "Ga": 0.44, "As": -0.15}, "charges_of_unlike_sites_e": {"Ni1": -0.14, "Ni2": 0.05, "Ni3": 0.04, "Ni4": -0.05, "Ni5": 0.05}, "mean_basin_volumes_Å3": {"Ni": 10.5, "Ga": 11.1, "As": 13.8}}, "ground_state": {"method": "r²SCAN", "program": "our DFT code", "energy_above_hull_meV_per_atom": 48, "magnetic_order": "none"}, "run_times": {"this_property": ["Our DFT code, r²SCAN single point with Bader charges (16 atoms, 1,176 k-points): 55 s on 16 vCPUs (Intel Xeon)."]}}